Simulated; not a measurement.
{"formula": "HfSiO4", "space_group": "I4_1/amd", "property": "point defect", "of": {"defect": "Ta on Si's site"}, "method": {"name": "r²SCAN supercell at one k-point, searched from several starting structures in PBEsol, relaxed in VASP, given its energies by single points in our DFT code, corrected for its size, and set against HSE06's band edges, with VASP's changes of energy in a larger supercell of 252 atoms", "program": "VASP 6.6.1 for the supercells' structures, with our DFT code for their energies, our DFT code for the band edges and the permittivity, and pydefect 0.10.1 for the correction", "known_error": "Twenty donors' levels were 0.15 eV from measured ones on average, but the seven deeper than 0.1 eV were 0.4 off and the worst 1.4; formation energies were 0.5 eV off for Schottky and Frenkel pairs, nearly all in halides, and a like calculation of neutral oxygen vacancies was 0.8 eV off; those tests had no larger supercell. All those tests but the oxygen vacancies' had VASP's energies for the supercells, and not our DFT code's. The cells weren't relaxed again in our DFT code, which would usually change the energies only slightly. A capture's relaxation and emission peak are more sensitive to that."}, "notes": ["Spin–orbit coupling is left out, though it is strong in the 5d shell of Ta, so any level or spin that involves that shell is less sure.", "The remaining notes are on the crystal's structure and ground state.", "The gap in r²SCAN is typically 20 to 30% too narrow, by our tests."], "caution": "Some of these results are doubtful; see the notes after them.", "values": {"host_band_gap_eV": 7.24, "stable_charges": [1, 0, -2, -3], "further_charges_may_be_stable": true, "transition_levels": [{"charges": "+1/0", "above_valence_band_eV": 5.26, "below_conduction_band_eV": 1.99}, {"charges": "0/-2", "above_valence_band_eV": 6.3, "below_conduction_band_eV": 0.94}, {"charges": "-2/-3", "above_valence_band_eV": 6.79, "below_conduction_band_eV": 0.45}], "formation_energy_with_fermi_level_at_valence_band_top_eV": {"+1": -2.08, "0": 3.17, "-1": 9.51, "-2": 15.78, "-3": 22.57}, "formation_energy_with_fermi_level_in_mid_gap_eV": 1.54, "growth_for_these_energies": {"favours_the_defect": "most", "chemical_potentials_from_elements_at_0_K_eV": {"Ta": -0.46, "Si": -1.02}, "in_equilibrium_with": ["solid HfO₂ from the Materials Project", "solid Ta₂O₅ (structure by analogy)", "solid Ta₅Si₃ from the Materials Project"]}, "unpaired_electrons": {"+1": 0, "0": 1, "-2": 1, "-3": null}, "capture_of_a_carrier": {"charge_before": 0, "captures": "hole", "zero_phonon_line_eV": 5.26, "relaxation_energy_eV": 1.3, "mean_phonon_energy_meV": 70, "huang_rhys_factor": null, "classical_barrier_to_nonradiative_capture_eV": null, "emission_peak_if_radiative_eV": 3.96, "emission_width_at_300_K_eV": 0.76}}, "structure": {"origin_choice": 2, "cell": {"a": 6.582, "c": 5.971}, "sites": [["Hf", "4a", 0, 0.75, 0.125], ["Si", "4b", 0, 0.25, 0.375], ["O", "16h", 0, 0.0654, 0.1949]], "relaxed_in": "r²SCAN", "starting_structure": "a measured one from the Crystallography Open Database"}, "ground_state": {"method": "r²SCAN", "program": "our DFT code", "energy_above_hull_meV_per_atom": 0, "magnetic_order": "none"}, "notes_on_the_results": {"notes": ["Charges from +1 to −3 were calculated, in a supercell of 96 atoms whose images lie 11.1 Å apart. There, at one mean-value k-point, away from Γ, VASP relaxed 18 defect structures with PBEsol, and then, with r²SCAN, the best at each charge that the defect held. A relaxation stops, often at its first step in the second functional, once it is predicted to gain under 4 meV more in the first or 8 meV in the second, and that gain is counted. One that runs out of steps may have up to 50 meV left. The size correction (after Kumagai and Oba) uses a static permittivity of 11.6.", "Aligned by the mean electrostatic potential, HSE06's valence-band top lies 0.81 eV below r²SCAN's, and its conduction-band bottom 0.50 eV above r²SCAN's, whose gap is 5.94 eV with the supercell's settings. These values leave out spin–orbit coupling, which hardly changes the ground state's gap. Unless it is said below, a deep level stays put while those edges move, so its depth changes by that edge's shift.", "The formation energies and levels are from single points in our DFT code with r²SCAN, at the same k-point, on the structures that VASP relaxed: the perfect cell's and the defect's at charges of +1, 0, −1, −2 and −3. The elements' energies are our DFT code's too, as the chemical potentials are. The structures, the spins, the orbitals that decide which states count, the changes in the larger supercell and the relaxation that follows a capture are VASP's. So are r²SCAN's own gap and band edges above, and the energy by which the perfect crystal traps a carrier, which therefore compares only roughly with the energies here.", "With r²SCAN, VASP also relaxed the states that are stable or nearly so in a larger supercell, of 252 atoms whose images lie 14.5 Å apart, and corrected them likewise. That changed their energies by −0.07 eV at +1, −0.04 eV at 0, −0.03 eV at −1, −0.06 eV at −2 and −0.04 eV at −3. The results include those changes, while the structures, the relaxation that follows a capture and any other state's energy are the first cell's. Counting from the valence-band top, the first cell alone gave (+1/0) at 5.23 eV; (0/−2) at 6.31 eV; (−2/−3) at 6.77 eV.", "The level (0/−2) takes more than one electron at once, but there the charge −1 lies 0.03 eV higher, so near that a negative U isn't shown.", "At a charge of +1, it has 4 O at 1.82 Å, where Si had 4 O at 1.62 Å. At a charge of 0, with one unpaired electron and 81% of the atoms' spin on one Ta, it has 4 O at 1.87 Å, where Si had 4 O at 1.62 Å. At a charge of −2, with one unpaired electron and 78% of the atoms' spin on one Ta, it has 4 O at 1.90 to 2.09 Å, where Si had 4 O at 1.62 Å, and lies 0.5 Å off the site. At a charge of −3, with two unpaired electrons and 67% of the atoms' spin on one Ta, it has 4 O at 1.93 to 2.22 Å, where Si had 4 O at 1.62 Å, and lies 0.7 Å off the site, and 2 O atoms have moved 0.7 Å away from the defect's site.", "At a charge of 0 the defect can capture a hole from the valence-band top, which frees 5.26 eV. The atoms then move, by 2.5 amu^½ Å in mass-weighted distance, and give 1.30 eV to phonons, so the emission peaks at 3.96 eV. Of that relaxation, 0.37 eV is the correction for the cell's size, mostly for the ions' polarisation beyond it. The motion and its forces are only those within the cell. By the forces that set off that motion, the phonons' mean energy is 70 meV. That makes the band 0.71 eV wide at half its height in the cold, and 0.76 eV at 300 K. The classical barrier to capture and the Huang–Rhys factor are too sensitive to the small forces that were left on the initial structure to be given. Any error in HSE06's gap passes into these energies. Stiff modes rule the phonons' mean energy, so a Huang–Rhys factor made from it would be a lower bound. This isn't the light of a transition within Ta's own d or f shells, which wasn't calculated. The hole is taken from its band's edge, though by this method it first traps itself in this crystal, by 0.36 eV, which would lower the zero-phonon line by as much. In our tests in GaN, this method's emission peaks were 0.15 to 0.9 eV too low.", "Where Ta has a partly filled d or f shell, its levels are less sure, since r²SCAN misplaces such a shell. The spin isn't settled, since in the first supercell, with no unpaired electrons the charge of −3 lies only about 0.10 eV higher than with two.", "O₂ is taken as no richer than at 1000 K and 1 bar, and all else is at 0 K. With the Fermi level less than 2.08 eV above the valence-band top its energy is below zero, so it would form until it had pushed the Fermi level back. The supercell's shape and volume were held, and the strain around this Ta reaches its images, so the formation energies may be too high or too low.", "The level (−2/−3) lies inside r²SCAN's own conduction band, and would leave the gap if it moved with that edge to HSE06's. By this method, the last electron at a charge of −3 is bound hardly more deeply, if at all, than one that traps itself in the perfect crystal, which gains 0.55 eV with its self-interaction avoided. So it may belong or pass to the host, and that charge may not be stable. Each charge's spin was chosen at a k-point that splits degenerate levels, and in PBEsol unless another came close there, so a higher one may be the true one. Only the nearest neighbours are listed, so longer bonds may be left out. HSE06 often makes so wide a gap too narrow, by a few tenths of an eV or, in the widest, by over 2 eV, so levels may lie further from one edge or both than is given, and one just inside the true gap may be missed. The edges' error also passes into the formation energies of charged states, and of those with a shallow or localised carrier.", "This defect has no settled list of stable charges in HSE06 or DD-RSH-CAM, so the functionals aren't compared on those, or on whether it has donor or acceptor levels. Of the levels that can be compared, (−2/−3) differs most: r²SCAN, HSE06 and DD-RSH-CAM put it 94%, 94% and 88% of the way up their gaps, and differ by 6% of the gap. Levels that aren't settled in HSE06 or DD-RSH-CAM are left out of this comparison, and the functionals may differ more on those. These results aren't independent: each hybrid starts from r²SCAN's structures and spins and tries no other charge, and r²SCAN takes HSE06's band edges. The programs differ too, since r²SCAN's energies are our DFT code's and a hybrid's are VASP's, which can account for part of any disagreement. In r²SCAN, the two programs put this defect's levels up to 0.07 eV apart, or 1.0% of the gap."]}, "run_times": {"this_property": ["Our DFT code, r²SCAN single point, 7 runs: from 4 s (12 atoms, 4×4×4 k-mesh) to 2.4 min (96 atoms, 1 k-point, spin-polarised, charged cell) on 4 vCPUs, summing to 9.8 min.", "Our DFT code, HSE06 single point with band energies (12 atoms, 45 k-points, bands at 6 k-points): 41 s on 16 vCPUs (AMD EPYC).", "Our DFT code, r²SCAN single point with band energies (12 atoms, 192 k-points, bands at 4 k-points): 10 s on 4 vCPUs (AMD EPYC).", "Our DFT code, r²SCAN DFPT Γ-point phonons, permittivity and Born charges with their ground state (12 atoms, 4×4×4 k-mesh, further k-points of its own for the field's response): 31 s on 4 vCPUs (AMD EPYC 9R45).", "pydefect, finite-size charge corrections, 26 runs: 2 to 4 s each on 4 vCPUs, summing to 64 s.", "Its runs, timed or not, include those on the perfect crystal, and any on an element, but not those behind its hull of competing phases."]}}